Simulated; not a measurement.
{"formula": "Mg3V2O8", "space_group": "R-3m", "property": "point defect", "of": {"defect": "interstitial H"}, "method": {"name": "DD-RSH-CAM supercell at one k-point, with the atoms held where r²SCAN left them after a search in PBEsol, and corrected for its size", "program": "Our DFT code for the hybrid's energies, with VASP 6.6.1 for the search and the defect's orbitals, our DFT code for the band gap and the permittivities, and pydefect 0.10.1 for the correction", "known_error": "This sort of defect wasn't checked systematically, but donors' levels deeper than 0.1 eV were 0.4 eV from measured ones on average, and anion vacancies' 0.2 eV. Those checks against measurement, and any on this hybrid's levels in the notes, took its energies from VASP, and weren't repeated with our DFT code's, which are used here."}, "notes": ["Charges from +1 to −1 were calculated, in a supercell of 78 atoms whose images lie 9.8 Å apart. There, at one mean-value k-point, away from Γ, VASP relaxed twelve defect structures with PBEsol, and then, with r²SCAN, the best at each charge that the defect held. A relaxation stops, often at its first step in the second functional, once it is predicted to gain under 4 meV more in the first or 8 meV in the second, and that gain is counted. One that runs out of steps may have up to 50 meV left. The size correction (after Kumagai and Oba) uses a static permittivity of 8.4 to 9.3 by axis.", "Only its likeliest places were calculated, so a lower one may have been missed. Only the nearest neighbours are listed, so longer bonds may be left out.", "The remaining notes are on the crystal's structure and ground state.", "In our tests on thirteen oxides of pentavalent V, the gap in r²SCAN was from 13% narrower than the measured one to 30% wider, and more often wider."], "caution": "Some of these results are doubtful; see the notes after them.", "structure": {"cell": {"a": 5.992, "c": 13.728}, "sites": [["Mg", "9d", 0.5, 0, 0.5], ["V", "6c", 0, 0, 0.3759], ["O", "6c", 0, 0, 0.2445], ["O", "18h", 0.154, 0.846, 0.5824]], "relaxed_in": "r²SCAN", "starting_structure": "a calculated one from the Materials Project"}, "values": {"host_band_gap_eV": 6.92, "stable_charges": [1, 0], "transition_levels": [{"charges": "+1/0", "above_valence_band_eV": 3.08, "below_conduction_band_eV": 3.84}]}, "ground_state": {"method": "r²SCAN", "program": "our DFT code", "energy_above_hull_meV_per_atom": 19, "magnetic_order": "none"}, "notes_on_the_results": {"notes": ["VASP then ran DD-RSH-CAM on three of the defect's structures and on the perfect cell, with the atoms held. Those are the states that were stable in r²SCAN or might become so, and the hybrid hasn't tested any other charge. The valence-band top is the perfect cell's highest level, moved by r²SCAN's step from its k-point to the true top, and the gap of 6.9 eV is DD-RSH-CAM's by our DFT code. DD-RSH-CAM's share of exact exchange falls from 100% at short range to 29% at long range, which is the inverse of the crystal's electronic permittivity, and is half way between at 0.3 Å. Where a band edge is made of d levels whose shell isn't full, DD-RSH-CAM's gap can be far too wide: by 1 to 3 eV in the monoxides from MnO to NiO (Liu et al., 2020, J. Phys.: Condens. Matter 32, 015502). In our tests it is 0.7 eV too wide in TiO₂, whose shell is empty, and in LiCoO₂, whose cobalt has no moment, it is 6.5 eV where HSE06 gives 4.2. Our DFT code then ran each of VASP's DD-RSH-CAM supercells again, with its own PAW files, starting from VASP's spins, and sought no other spin. The hybrid's energies and forces, the potentials for its size corrections and the perfect cell's levels are all our DFT code's. VASP's runs give only the shapes and heights of the defect's orbitals, which decide whether a state counts, and the atoms' shares of the spin.", "As the Fermi level rises through the gap, the defect's charge goes from +1 to 0. (+1/0) lies 3.08 eV above the valence-band top and 3.84 eV below the conduction-band bottom. No negative state was found to be stable in the gap.", "Counting from the valence-band top, the study from r²SCAN's energies, in HSE06's gap of 5.0 eV, has (+1/0) at 3.14 eV. That puts (+1/0) 1.84 eV below HSE06's conduction-band bottom.", "At a charge of +1, it has 1 O at 1.01 Å. At a charge of 0, with one unpaired electron and 87% of the atoms' spin on one V, it has 1 O at 0.99 Å.", "At a charge of +1, DD-RSH-CAM leaves a force of 1.8 eV/Å, net of any in the perfect cell, on an atom, so that state might gain up to some tenths of an eV by relaxing.", "The remaining notes are on the crystal's structure and ground state.", "The crystal lies 19 meV per atom above another structure of this formula, one from the Materials Project in space group Cmce."]}, "run_times": {"this_property": ["Our DFT code, r²SCAN DFPT permittivity and Born charges with their ground state (13 atoms, 4×4×4 k-mesh, further k-points of its own for the field's response): 7 s on 16 vCPUs (AMD EPYC).", "Our DFT code, RPA@r²SCAN dielectric matrix at one q-point with its ground state (13 atoms, 4 k-points, 1,277 empty bands, 150 eV screening cutoff): 10 s on 16 vCPUs (AMD EPYC).", "Our DFT code, DD-RSH-CAM single point (13 atoms, 50 k-points): 21 s on 16 vCPUs (Intel Xeon).", "Our DFT code, DD-RSH-CAM's screened stand-in single point with band energies (13 atoms, 50 k-points, bands at 4 k-points): 37 s on 16 vCPUs (AMD EPYC).", "Our DFT code, r²SCAN single point (13 atoms, 4×4×4 k-mesh): 5 s on 4 vCPUs (AMD EPYC).", "Our DFT code, HSE06 single point with band energies (13 atoms, 50 k-points, bands at 4 k-points): 32 s on 16 vCPUs (AMD EPYC).", "Our DFT code, r²SCAN single point with band energies (13 atoms, 5×5×5 k-mesh, bands at 4 k-points): 6 s on 4 vCPUs (AMD EPYC).", "Our DFT code, r²SCAN DFPT Γ-point phonons, permittivity and Born charges with their ground state (13 atoms, 4×4×4 k-mesh, further k-points of its own for the field's response): 18 s on 16 vCPUs (AMD EPYC).", "pydefect, finite-size charge corrections, 16 runs: 2 to 4 s each on 4 vCPUs, summing to 35 s.", "Our DFT code, DD-RSH-CAM single point of a supercell, 4 runs (1 k-point): from 5.9 min (79 atoms) to 20 min (79 atoms, spin-polarised) on 4 vCPUs (Intel Xeon), summing to 41 min.", "Its runs, timed or not, include those on the perfect crystal, and the semilocal search for the defect's structures."]}}